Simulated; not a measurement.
{"formula": "La7SbP5", "space_group": "Cmcm", "property": "electric field gradients and quadrupole couplings", "method": {"name": "r²SCAN+rVV10", "program": "dft", "known_error": "In our tests on 74 crystals, none a known magnet or with a U, 83 quadrupole couplings lay typically 10% from the measured ones, but small ones can be far off, and in four salts with nearly degenerate d orbitals Fe's Mössbauer splittings were mostly 1.6 to 3 times too large."}, "notes": ["The gradients are for atoms at rest. Vzz is the tensor's principal value of largest size. A coupling is the size of eQVzz/h, for the isotope's tabulated quadrupole moment Q (Stone, IAEA, INDC(NDS)-0833, 2021). A site's number counts its element's sites in the structure's order.", "Spin–orbit coupling is left out, which can move the gradients at and beside Sb. In our tests it moved some heavy elements' by next to nothing, and Bi's in Bi₂Se₃ by over half.", "The gradients are those of the magnetic state, whose order, uneven filling of the orbitals or slight distortion can give a site a gradient or an asymmetry that the structure's symmetry forbids. Where it makes a site's atoms differ, the largest is given. An NQR line leaves out the hyperfine field of that order, which would split it.", "The remaining notes are on the crystal's structure and ground state.", "r²SCAN+rVV10 can give a metal moments that are too large, or that the real one lacks, and can choose the wrong order."], "caution": "Some of these results are doubtful; see the notes after them.", "structure": {"cell": {"a": 4.306, "b": 14.073, "c": 25.362}, "sites": [["La", "4c", 0, 0.4696, 0.25], ["La", "8f", 0, 0.0897, 0.6043], ["La", "8f", 0, 0.1778, 0.1721], ["La", "8f", 0, 0.3635, 0.5345], ["Sb", "4c", 0, 0.7987, 0.25], ["P", "4a", 0, 0, 0], ["P", "8f", 0, 0.2731, 0.0729], ["P", "8f", 0, 0.455, 0.6433]], "relaxed_in": "r²SCAN+rVV10", "starting_structure": "a guess, made by putting other elements into another crystal's structure, and relaxing or resizing it with learned potentials"}, "values": {"sites": {"La1": {"Vzz_1e21_V_per_m2": -9.97, "asymmetry": 0.15, "isotope": "139La", "quadrupole_coupling_size_MHz": 49.7, "highest_NQR_line_MHz": 10.6}, "La2": {"Vzz_1e21_V_per_m2": 11.7, "asymmetry": 0.03, "isotope": "139La", "quadrupole_coupling_size_MHz": 58.0, "highest_NQR_line_MHz": 12.4}, "La3": {"Vzz_1e21_V_per_m2": 4.28, "asymmetry": 0.06, "isotope": "139La", "quadrupole_coupling_size_MHz": 21.3, "highest_NQR_line_MHz": 4.56}, "La4": {"Vzz_1e21_V_per_m2": 0.66, "asymmetry": 0.36, "isotope": "139La", "quadrupole_coupling_size_MHz": 3.3, "highest_NQR_line_MHz": 0.698}, "Sb": {"Vzz_1e21_V_per_m2": -8.56, "asymmetry": 0.65, "Vzz_axis": "along a", "isotope": "121Sb", "quadrupole_coupling_size_MHz": 112, "highest_NQR_line_MHz": 31.5}, "P1": {"Vzz_1e21_V_per_m2": -0.8, "asymmetry": 0.49}, "P2": {"Vzz_1e21_V_per_m2": -0.94, "asymmetry": 0.22}, "P3": {"Vzz_1e21_V_per_m2": -0.31, "asymmetry": 0.86}}}, "ground_state": {"method": "r²SCAN+rVV10", "program": "dft", "energy_above_hull_meV_per_atom": 0, "magnetic_order": "ferromagnetic", "kind_of_order_is_decided_in_this_method": false}, "notes_on_the_results": {"notes": ["By Löwdin's projections, Sb's p orbital along the axis of Vzz holds 1.32 electrons, and the two across it 1.32 each on average. These counts move charge from anions to cations, so they compare only between sites with like neighbours, and to about 0.03 electron. In our tests an imbalance of under 0.2 electron followed the gradient poorly.", "At La1, La2, La3, La4, P1, P2 and P3, a coarser mesh of k-points may change the gradient by up to a quarter, or by 0.04 × 10²¹ V/m² where it is small.", "Where the asymmetry is near 1, Vzz's sign and axis say little.", "The remaining notes are on the crystal's structure and ground state.", "The magnetic order is undecided, since a rougher run with opposed spins, which are slight within the atomic spheres, ended near or below parallel spins and wasn't followed up."]}, "run_times": {"this_property": ["r²SCAN+rVV10 single point with electric field gradients, 2 runs (26 atoms, spin-polarised): 89 s (80 k-points) and 93 s (160 k-points) on 16 vCPUs (AMD EPYC).", "r²SCAN+rVV10 single point (26 atoms, 160 k-points, spin-polarised): 3.2 min on 16 vCPUs (AMD EPYC).", "Together these used 1.7 vCPU-hours."]}}